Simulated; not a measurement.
{"formula": "AgAlP2S6", "space_group": "C2", "property": "electric field gradients and quadrupole couplings", "method": {"name": "r²SCAN+rVV10", "program": "dft", "known_error": "In our tests on 74 crystals, 83 quadrupole couplings of various elements lay typically 10% from the measured ones, and within 25% four times in five, though small ones can be far off."}, "notes": ["The gradients are for atoms at rest. Vzz is the tensor's principal value of largest size. A coupling is the size of eQVzz/h, for the isotope's tabulated quadrupole moment Q (Stone, IAEA, INDC(NDS)-0833, 2021). A site's number counts its element's sites in the structure's order.", "The remaining notes are on the crystal's structure and ground state.", "r²SCAN+rVV10 puts Cu's and Ag's filled d levels too high, so such a compound's gap is typically 0.6 to 1.1 eV too narrow, and can close."], "values": {"sites": {"Ag": {"Vzz_1e21_V_per_m2": -2.34, "asymmetry": 0.23}, "Al": {"Vzz_1e21_V_per_m2": -0.6, "asymmetry": 0.13, "Vzz_axis": "at 43° to its shortest bond (to S)", "isotope": "27Al", "quadrupole_coupling_size_MHz": 2.14, "highest_NQR_line_MHz": 0.64}, "P": {"Vzz_1e21_V_per_m2": -0.76, "asymmetry": 0.19}, "S1": {"Vzz_1e21_V_per_m2": 17.9, "asymmetry": 0.27, "isotope": "33S", "quadrupole_coupling_size_MHz": 30.0, "highest_NQR_line_MHz": 15.2}, "S2": {"Vzz_1e21_V_per_m2": 18.0, "asymmetry": 0.25, "isotope": "33S", "quadrupole_coupling_size_MHz": 30.2, "highest_NQR_line_MHz": 15.2}, "S3": {"Vzz_1e21_V_per_m2": 17.9, "asymmetry": 0.25, "isotope": "33S", "quadrupole_coupling_size_MHz": 30.0, "highest_NQR_line_MHz": 15.2}}}, "structure": {"cell": {"a": 6.016, "b": 10.429, "c": 6.762, "beta": 106.75}, "sites": [["Ag", "2a", 0, 0, 0], ["Al", "2a", 0, 0.666, 0], ["P", "4c", 0.0554, 0.3334, 0.1697], ["S", "4c", 0.2134, 0.506, 0.2516], ["S", "4c", 0.2265, 0.6803, 0.7514], ["S", "4c", 0.2549, 0.8131, 0.249]], "relaxed_in": "r²SCAN+rVV10", "starting_structure": "a calculated one, made by putting other elements into a structure from the Materials Project or the Crystallography Open Database and relaxing it with the learned potential PET-OMat"}, "ground_state": {"method": "r²SCAN+rVV10", "program": "dft", "energy_above_hull_meV_per_atom": 0, "magnetic_order": "none"}, "notes_on_the_results": {"notes": ["By Löwdin's projections, Al's p orbital along the axis of Vzz holds 0.58 electrons, and the two across it 0.58 each on average. These counts move charge from anions to cations, so they compare only between sites with like neighbours, and to about 0.03 electron. In our tests an imbalance of under 0.2 electron followed the gradient poorly."]}, "run_times": {"this_property": ["r²SCAN+rVV10 single point with electric field gradients (10 atoms, 180 k-points): 22 s on 4 vCPUs (AMD EPYC).", "r²SCAN+rVV10 single point (10 atoms, 180 k-points): 32 s on 4 vCPUs (AMD EPYC).", "Together these used 3.6 vCPU-minutes."]}}